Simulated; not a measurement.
{"material": "amorphous SiO₂/largely crystalline HfO₂ with an oxide layer of 50% Pm and 50% Sm, at 10.9×10¹⁴ cations/cm²", "family": "thinner and thicker dipole layers between amorphous silica and largely crystalline hafnia", "design": {"dopant": "Pm", "codopant": "Sm", "share": 50, "cations": 12}, "added_cations_1e14_per_cm2": {"Pm": 5.44, "Sm": 5.44}, "method": "Learned potentials made this structure. NEP89 quenched the two films, and PET-MAD relaxed them, and then, with every mass set to 25 u, melted the middle of the stack at 5000 K, held it at 3200 K for 4.5 ps, cooled it to 1400 K in 9 ps and then to 100 K, and relaxed it. r²SCAN in our DFT code at 500 eV (PAW, Γ point, dipole correction) then relaxed it for up to 12 steps, towards 0.12 eV/Å. Atoms tagged 0 stayed where the potentials put them, and those tagged 2 moved as one body. The undoped stacks' and crystalline oxides' values were calculated beforehand in our DFT code, with the same PAW files. A threshold shift is the vacuum step of a blank, which is the same stack with a layer of HfO₂, less this stack's. The learned potential is poor for open 4f shells, so it melted La in place of Pm, and only the DFT relaxation tells the two apart. There Pm is trivalent, with its 4f electrons held in the core, so their levels are left out of the gap. The learned potential is poor for open 4f shells, so it melted Y in place of Sm, and only the DFT relaxation tells the two apart. There Sm is trivalent, with its 4f electrons held in the core, so their levels are left out of the gap. The blank's layer has as many cations as this one. What HSE06 adds to the blank is taken from a blank with eight. No cell was tested for whether bonds still join the silica to the hafnia.", "check_against_measurements": "At this dose the method failed its check. With La, Al and Y, mean shifts from the blank were 0.37 V off, where predicting no shift gives 0.29, though the three came out in the measured order. From the stack with no layer, which wasn't the check's zero, they were 0.20 V off. The measured values were interpolated or scaled from other doses, and the other elements and quantities are unchecked at this one. No measured shift was compared for Pm. No measured shift was compared for Sm.", "limits": "There is no silicon channel, gate metal or fixed charge, and the layer was put at the interface by hand. The potentials have no explicit long-range electrostatics. PET-MAD's energies favour large dipoles more than r²SCAN's do, so it probably exaggerates differences between layers. The slab's free faces can set its gap. The melt's height is fixed by an assumed volume for each oxide, which the added thickness mostly repeats.", "note": "This is one small glass. Its step scatters from glass to glass by 0.6 to 1.2 V, depending on the layer, so only the mean of many is a prediction. A state's shares are as our DFT code divides it among the atoms, and another division would give other shares.", "caution": "Some of these results are doubtful; see the notes after them.", "zero_of_the_shifts": "The blank only adds HfO₂ to HfO₂, which should shift nothing, yet its vacuum step lies 0.41 ± 0.05 V from that of the stack with no layer, for an unknown cause. So the zero of these shifts is unsure by about that much, and those from the blank were mostly more negative than the measured ones.", "threshold_shift_of_all_cells_V": {"mean": -0.766, "standard_error": 0.071, "cells": 128, "mean_from_the_stack_with_no_layer": -0.356}, "r2SCAN": {"vacuum_step_hafnia_less_silica_eV": -0.947, "slab_gap_eV": 3.805, "highest_filled_state_shares": {"Si": 0.0, "O": 0.94, "Hf": 0.01, "Sm": 0.04, "Pm": 0.01}, "lowest_empty_state_shares": {"Si": 0.0, "O": 0.44, "Hf": 0.46, "Sm": 0.0, "Pm": 0.1}, "threshold_shift_V": -0.741, "largest_force_left_eV_per_angstrom": 0.918, "dopants": {"Pm": {"effective_coordination_number": 5.18, "oxygen_bond_angstrom": 2.358, "share_of_its_oxygens_on_Si": 0.26, "share_of_its_oxygens_on_Hf": 0.65}, "Sm": {"effective_coordination_number": 5.31, "oxygen_bond_angstrom": 2.34, "share_of_its_oxygens_on_Si": 0.27, "share_of_its_oxygens_on_Hf": 0.62}}, "Si_O_Si_bridges": 43, "oxygens_on_one_Si": 10, "O_O_bonds": 0}, "structure_from_the_learned_potentials": {"cell_angstrom": [10.5, 10.5, 31.0], "elements": "Si O Si O O O O O O Si O O O O Si Si O Si O Si O O O O Si O Si Si O O Si O O Si Si Si O O O Si O Si O O O Si Si Si Si O O O O O O O O O O O Si Si O O Si O O Si O O O O Hf O O O O O O O O O O O Hf Hf Hf O Hf O O O O O Hf Hf O O Hf O Hf O O O Hf O O O O Hf Hf O O Hf O O O O Hf Hf O O Hf Hf O O Hf O O Hf O O O Hf Hf O O O Hf O Hf O Hf O O O Sm Pm O O Pm O O Sm O O O O Sm O Sm Sm Sm O O Pm O Pm O O O O Pm Pm", "tags": "111010101100101011100001100001100000100110101101111001101110001000011100111121222112111212221112212122221211222122212111211211122111122112212222111111111111111111111111111111", "positions_angstrom": [[5.02, 0.712, 13.967], [0.48, 0.817, 10.671], [2.366, 9.778, 14.243], [9.895, 1.526, 6.339], [3.402, 2.857, 12.608], [2.95, 8.216, 5.616], [6.4, 9.195, 12.486], [3.954, 6.67, 9.041], [0.772, 2.359, 12.824], [0.293, 0.832, 12.3], [7.539, 0.433, 5.57], [5.524, 9.154, 5.542], [2.264, 8.179, 14.322], [8.316, 4.594, 7.982], [6.92, 8.94, 11.011], [4.426, 3.384, 8.864], [6.181, 0.153, 14.967], [6.989, 5.25, 8.722], [1.844, 2.941, 10.522], [0.412, 2.685, 6.882], [1.203, 8.597, 7.528], [1.874, 0.763, 8.506], [1.94, 2.366, 6.465], [6.402, 6.734, 8.215], [8.775, 6.931, 12.267], [10.326, 4.081, 6.317], [7.068, 9.426, 6.012], [8.041, 10.284, 8.611], [0.317, 2.795, 8.51], [5.611, 8.348, 10.142], [4.883, 2.773, 11.929], [9.375, 7.399, 7.562], [2.1, 6.208, 7.111], [9.219, 7.242, 5.944], [4.06, 9.236, 6.271], [2.875, 1.327, 7.316], [1.272, 10.332, 13.147], [3.12, 4.274, 8.536], [8.546, 5.795, 5.619], [1.918, 3.324, 12.098], [7.658, 5.84, 12.789], [1.636, 7.568, 6.338], [8.124, 7.856, 11.113], [5.764, 4.244, 8.511], [7.287, 5.282, 10.304], [7.292, 4.557, 11.765], [8.265, 1.59, 6.447], [5.148, 7.721, 8.691], [0.779, 6.908, 10.716], [4.64, 2.754, 10.337], [7.528, 10.154, 10.116], [0.289, 7.352, 5.412], [3.415, 0.221, 6.272], [4.83, 6.504, 13.758], [1.809, 7.402, 11.819], [9.588, 9.929, 8.276], [8.371, 3.441, 11.985], [5.542, 1.434, 12.573], [9.263, 0.599, 12.622], [7.849, 1.303, 8.026], [10.303, 8.498, 8.325], [2.657, 5.803, 8.585], [1.464, 5.896, 9.659], [7.112, 9.356, 7.644], [8.732, 4.411, 6.438], [4.313, 8.902, 7.822], [8.168, 8.371, 5.41], [1.112, 1.818, 9.558], [5.78, 4.098, 12.189], [0.091, 8.091, 9.851], [4.19, 2.051, 7.962], [7.878, 3.098, 5.946], [10.019, 1.125, 16.987], [5.647, 0.305, 19.707], [2.5, 8.181, 20.138], [4.102, 2.139, 17.578], [0.648, 4.306, 25.589], [6.986, 1.527, 17.363], [4.15, 4.306, 25.589], [0.649, 9.555, 25.589], [9.401, 1.896, 23.58], [4.111, 5.786, 21.964], [0.776, 10.138, 17.822], [7.65, 9.554, 25.588], [7.142, 6.265, 18.088], [2.64, 0.681, 17.54], [5.821, 6.649, 21.38], [4.151, 9.554, 25.589], [2.49, 4.9, 21.12], [5.9, 9.872, 23.769], [5.898, 1.898, 23.58], [9.401, 9.871, 23.768], [7.814, 8.066, 18.699], [7.584, 5.856, 21.949], [5.871, 1.469, 21.276], [2.399, 8.404, 25.16], [4.146, 7.114, 25.527], [7.08, 3.526, 14.882], [9.401, 3.155, 25.162], [6.51, 4.066, 17.665], [4.15, 5.739, 24.059], [7.652, 4.305, 25.59], [7.652, 7.113, 25.53], [4.151, 1.864, 25.536], [7.916, 2.861, 18.653], [2.4, 4.623, 23.771], [2.57, 0.728, 19.688], [9.004, 2.592, 20.453], [9.401, 4.619, 23.767], [5.9, 3.154, 25.163], [9.401, 8.403, 25.16], [7.59, 0.566, 21.865], [0.65, 7.113, 25.533], [4.152, 0.492, 24.064], [2.394, 7.15, 23.576], [9.818, 9.184, 20.417], [0.651, 1.864, 25.535], [0.682, 0.518, 21.89], [5.817, 2.661, 16.136], [3.972, 9.62, 20.079], [2.402, 1.902, 23.581], [4.055, 0.539, 21.882], [9.343, 0.667, 20.887], [2.4, 3.156, 25.164], [8.215, 6.047, 16.382], [5.732, 5.836, 19.578], [2.325, 1.772, 21.372], [5.901, 4.622, 23.771], [5.901, 7.147, 23.577], [9.7, 8.874, 18.387], [6.35, 2.961, 20.126], [1.157, 3.37, 21.154], [3.753, 3.181, 20.944], [7.651, 0.489, 24.062], [0.65, 5.741, 24.06], [10.364, 4.648, 14.805], [3.864, 9.409, 18.059], [7.65, 1.863, 25.531], [0.652, 0.492, 24.063], [9.433, 3.032, 17.348], [7.652, 5.738, 24.06], [9.403, 7.147, 23.578], [5.9, 8.404, 25.159], [2.401, 9.875, 23.772], [8.814, 9.656, 16.682], [8.991, 0.658, 18.878], [9.085, 3.078, 13.992], [8.352, 9.825, 14.255], [1.355, 2.116, 16.875], [9.405, 7.675, 13.551], [2.564, 3.656, 15.367], [2.794, 5.307, 19.226], [9.49, 1.232, 15.122], [10.078, 5.181, 16.953], [5.315, 8.435, 20.903], [10.068, 6.174, 11.58], [0.849, 5.947, 21.838], [1.812, 5.757, 16.301], [6.215, 5.707, 15.128], [8.65, 4.956, 18.964], [0.918, 6.46, 13.844], [2.445, 7.138, 17.938], [4.665, 3.905, 18.915], [4.367, 1.9, 14.863], [0.274, 7.204, 18.145], [9.406, 4.693, 21.125], [1.818, 4.752, 12.791], [0.987, 8.35, 21.74], [5.82, 7.167, 16.878], [4.596, 4.365, 15.988], [3.866, 10.099, 13.541], [2.449, 10.458, 15.669], [6.403, 9.7, 17.542], [4.125, 7.846, 12.424]]}, "structure_after_r2SCAN": {"cell_angstrom": [10.5, 10.5, 31.0], "elements": "Si O Si O O O O O O Si O O O O Si Si O Si O Si O O O O Si O Si Si O O Si O O Si Si Si O O O Si O Si O O O Si Si Si Si O O O O O O O O O O O Si Si O O Si O O Si O O O O Hf O O O O O O O O O O O Hf Hf Hf O Hf O O O O O Hf Hf O O Hf O Hf O O O Hf O O O O Hf Hf O O Hf O O O O Hf Hf O O Hf Hf O O Hf O O Hf O O O Hf Hf O O O Hf O Hf O Hf O O O Sm Pm O O Pm O O Sm O O O O Sm O Sm Sm Sm O O Pm O Pm O O O O Pm Pm", "tags": "111010101100101011100001100001100000100110101101111001101110001000011100111121222112111212221112212122221211222122212111211211122111122112212222111111111111111111111111111111", "positions_angstrom": [[4.917, 0.668, 13.973], [0.359, 0.803, 10.583], [2.122, 9.974, 14.27], [9.895, 1.526, 6.339], [3.304, 2.798, 12.597], [2.95, 8.216, 5.616], [6.324, 9.269, 12.407], [3.954, 6.67, 9.041], [0.616, 2.291, 12.77], [0.143, 0.771, 12.208], [7.539, 0.433, 5.57], [5.524, 9.154, 5.542], [1.879, 8.466, 14.842], [8.316, 4.594, 7.982], [6.917, 8.96, 10.978], [4.426, 3.384, 8.864], [6.015, -0.084, 14.888], [6.972, 5.269, 8.681], [1.796, 2.91, 10.532], [0.412, 2.685, 6.882], [1.203, 8.597, 7.528], [1.874, 0.763, 8.506], [1.94, 2.366, 6.465], [6.381, 6.738, 8.123], [8.723, 6.953, 12.248], [10.326, 4.081, 6.317], [7.068, 9.426, 6.012], [8.041, 10.284, 8.611], [0.317, 2.795, 8.51], [5.6, 8.364, 10.095], [4.785, 2.777, 11.936], [9.375, 7.399, 7.562], [2.1, 6.208, 7.111], [9.219, 7.242, 5.944], [4.06, 9.236, 6.271], [2.875, 1.327, 7.316], [1.206, 10.265, 12.929], [3.12, 4.274, 8.536], [8.546, 5.795, 5.619], [1.809, 3.262, 12.125], [7.625, 5.815, 12.726], [1.636, 7.568, 6.338], [8.08, 7.852, 11.07], [5.764, 4.244, 8.511], [7.19, 5.394, 10.262], [7.148, 4.588, 11.671], [8.265, 1.59, 6.447], [5.147, 7.705, 8.654], [0.79, 6.952, 10.743], [4.603, 2.732, 10.331], [7.51, 10.176, 10.1], [0.289, 7.352, 5.412], [3.415, 0.221, 6.272], [4.586, 6.855, 13.232], [1.814, 7.506, 11.839], [9.588, 9.929, 8.276], [8.164, 3.401, 11.793], [5.441, 1.427, 12.587], [9.14, 0.427, 12.505], [7.849, 1.303, 8.026], [10.303, 8.498, 8.325], [2.657, 5.803, 8.585], [1.497, 5.936, 9.698], [7.112, 9.356, 7.644], [8.732, 4.411, 6.438], [4.313, 8.902, 7.822], [8.168, 8.371, 5.41], [1.078, 1.807, 9.552], [5.638, 4.153, 12.146], [0.096, 8.111, 9.851], [4.19, 2.051, 7.962], [7.878, 3.098, 5.946], [9.477, 1.37, 16.862], [5.106, 0.783, 19.521], [1.985, 8.663, 19.966], [3.352, 2.75, 17.239], [0.032, 4.731, 25.36], [6.368, 1.858, 17.257], [3.533, 4.732, 25.36], [0.033, 9.98, 25.361], [8.785, 2.322, 23.351], [3.524, 6.235, 21.731], [0.318, 10.43, 17.637], [7.033, 9.979, 25.36], [6.651, 6.602, 17.864], [2.109, 1.087, 17.376], [5.263, 7.064, 21.145], [3.534, 9.98, 25.36], [1.869, 5.343, 20.933], [5.284, 10.297, 23.541], [5.282, 2.324, 23.351], [8.784, 10.297, 23.54], [7.319, 8.392, 18.53], [7.006, 6.21, 21.721], [5.279, 1.903, 21.108], [1.782, 8.83, 24.931], [3.53, 7.54, 25.298], [6.776, 3.783, 14.736], [8.784, 3.58, 24.933], [5.997, 4.465, 17.508], [3.534, 6.165, 23.83], [7.036, 4.731, 25.361], [7.036, 7.538, 25.301], [3.535, 2.29, 25.308], [7.353, 3.2, 18.519], [1.783, 5.049, 23.542], [2.061, 1.192, 19.471], [8.493, 2.881, 20.267], [8.784, 5.044, 23.538], [5.284, 3.58, 24.934], [8.784, 8.829, 24.932], [6.982, 0.959, 21.671], [0.034, 7.538, 25.305], [3.535, 0.918, 23.835], [1.778, 7.576, 23.347], [9.311, 9.47, 20.271], [0.034, 2.289, 25.306], [0.106, 0.89, 21.667], [5.418, 3.099, 15.947], [3.484, 10.062, 19.873], [1.785, 2.327, 23.353], [3.453, 0.943, 21.673], [8.743, 0.947, 20.706], [1.784, 3.582, 24.935], [7.828, 6.326, 16.234], [5.174, 6.298, 19.332], [1.716, 2.198, 21.154], [5.285, 5.048, 23.543], [5.284, 7.573, 23.349], [9.219, 9.135, 18.246], [5.823, 3.409, 20.016], [0.541, 3.797, 20.928], [3.148, 3.616, 20.831], [7.035, 0.915, 23.833], [0.033, 6.167, 23.831], [10.187, 4.76, 14.767], [3.419, 9.869, 17.835], [7.034, 2.288, 25.303], [0.035, 0.917, 23.834], [8.776, 3.259, 17.117], [7.036, 6.164, 23.831], [8.787, 7.573, 23.349], [5.284, 8.83, 24.931], [1.785, 10.301, 23.544], [8.347, 9.891, 16.55], [8.435, 0.888, 18.711], [8.831, 3.24, 13.909], [8.15, 9.839, 14.182], [0.727, 2.478, 16.83], [9.238, 7.75, 13.544], [2.111, 3.78, 15.378], [2.207, 5.775, 19.076], [9.097, 1.313, 14.963], [9.699, 5.39, 16.91], [4.836, 8.874, 20.671], [10.062, 6.24, 11.6], [0.188, 6.379, 21.598], [1.547, 5.889, 16.17], [5.848, 6.05, 14.782], [8.146, 5.256, 18.86], [0.881, 6.588, 13.916], [2.048, 7.641, 17.562], [4.067, 4.32, 18.775], [4.299, 1.825, 14.883], [-0.166, 7.54, 17.883], [8.822, 4.98, 20.993], [1.662, 4.667, 12.854], [0.508, 8.744, 21.53], [5.41, 7.544, 16.632], [4.2, 4.674, 15.482], [3.687, 10.099, 13.588], [2.004, 11.102, 15.411], [5.997, 10.01, 17.331], [4.005, 8.331, 12.01]]}, "notes_on_the_results": {"known_limit": "Where our DFT code holds a lanthanide's 4f shell in the core, it uses pslibrary's PAW files with an added f projector. That projector was set by agreement with VASP, so a repeat in VASP isn't wholly independent. "}, "run_times": ["melt and quench of 2 cells with the learned potential PET-MAD, 64 runs (174 atoms): 3,325 to 5,804 s each on 4 vCPUs (AMD EPYC, Intel Xeon).", "r²SCAN relaxation in our DFT code, 128 runs (174 atoms): 193 to 1,130 s each on 16 vCPUs (AMD EPYC, Intel Xeon).", "HSE06 single point in our DFT code, 4 runs (174 atoms): 570 to 1,102 s each on 16 vCPUs (AMD EPYC, Intel Xeon)."]}